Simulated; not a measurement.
{"material": "RhO₂ on AlSb(110)", "family": "metallic compounds on III–V and II–VI semiconductors", "design": {"semiconductor": "AlSb", "face": "(110)", "contact": "RhO2"}, "name": "RhO₂ on AlSb(110)", "semiconductor": "AlSb", "semiconductor_face": "(110)", "contact": "RhO2", "contact_structure": "relaxed from COD 1538934", "contact_space_group": "P4_2/mnm", "spin": "none, so any magnetic order is left out", "terminating_element": null, "segregated_element": null, "method": "Periodic cells of alternating semiconductor and contact, each with two interfaces and its own orientation of the contact, which takes the strain. The learned potential PET-MAD chose each cell's endings and arrangement. Our DFT code then relaxed all but the semiconductor's middle in r²SCAN (PAW, 480 eV). A barrier joins r²SCAN's Fermi level to the bulk's HSE06 band edges through the electrostatic potential in that middle, with spin–orbit coupling in the valence edge. It and the interface energy are means of the cell's two interfaces. The interface energy is against the bulk semiconductor and the strained contact, whose strain energy is the learned potential's, at the chemical potentials given, which are in the middle of any range that is left free, and against the pure element for any added atoms. That with no reservoir has each cell at the potentials that favour it least, of those that the two crystals allow. A relaxation has settled once its forces are under 0.12 eV/Å and the next step promises under 0.03 eV, or once they are under 0.35 eV/Å and two steps have gained under 0.03 eV.", "check_against_measurements": {"summary": "This method failed its comparison with measurements on such contacts. Against 47 published barriers of cleanly laid contacts on III–V crystals, nearly all pure metals and two on an antimony-covered face, it was 0.30 eV off (root mean square), and 0.19 eV too low on average. The difference between two contacts on one crystal was 0.22 eV off, which is worse than the 0.17 eV of predicting none, though the difference between two semiconductors under one metal did beat that. These compounds, the ordered alloys and interface energies are unchecked. So these values are this method's, and aren't known to be a real contact's.", "properties": {}}, "notes": ["every interface is clean and at 0 K; the search lets the outer 3 to 4 Å of each crystal mix, which for a reactive metal can take up most or all of the contact, as that may be only 11 Å thick", "the search is short and can miss the lowest arrangement, and the barriers have no image lowering or band bending", "the k-mesh is shifted to leave out the zone's centre, so states at a band's very edge aren't sampled; a negative barrier means that the Fermi level lies in the band, and its size is rough", "VASP supplied the band edges' small steps from the k-mesh to the true extrema, and the spin–orbit shift"], "caution": "Some of these results are doubtful; see the notes after them.", "electron_barrier_eV": 1.52, "hole_barrier_eV": 0.05, "hse06_band_gap_eV": 1.57, "interface_energy_J_per_m2": -6.77, "interface_energy_with_no_reservoir_J_per_m2": -5.51, "values_are": "means over the cells", "cells_without_a_result": 0, "barrier_standard_error_eV": 0.14, "barrier_standard_error_is": "from the 0.14 eV by which such a contact's cells usually scatter", "chemical_potentials_against_the_elements_eV": {"Al": -0.27, "Sb": -0.27, "Rh": -1.43, "O": -0.71}, "cells": [{"contact_face": "(100)", "contact_strains_percent": [0.1, -2.6], "area_angstrom2": 54.0, "formula": "Al27O50Rh20Sb22", "electron_barrier_eV": 1.52, "hole_barrier_eV": 0.05, "interface_energy_J_per_m2": -6.77, "rough_electron_barriers_at_the_semiconductors_upper_and_lower_faces_from_the_field_in_its_middle_eV": [1.59, 1.45], "depth_of_the_deepest_atom_whose_bonding_differs_from_the_bulks_angstrom": 4.2, "k_mesh": [4, 4, 1], "largest_force_eV_per_angstrom": 0.105, "relaxation_settled": true, "thickest_mixed_layer_angstrom": 3.3, "contact_atoms": 70, "contact_atoms_over_3.6_angstrom_from_the_semiconductors": 22, "structure_from_the_learned_potential": {"lattice_angstrom": [[4.37, 6.18, 0.0], [-4.37, 6.18, 0.0], [1.899, 1.487, 39.169]], "species": ["O", "O", "O", "O", "O", "O", "O", "O", "Rh", "Rh", "Rh", "Rh", "O", "O", "Al", "O", "O", "Al", "Al", "O", "O", "O", "O", "Al", "O", "Sb", "Sb", "Al", "Sb", "Al", "Sb", "Al", "Al", "Sb", "Sb", "Al", "Al", "Sb", "Sb", "Al", "Al", "Sb", "Sb", "Al", "Al", "Sb", "Sb", "Al", "Al", "Sb", "Sb", "Al", "Al", "Sb", "Sb", "Sb", "Al", "Sb", "Al", "Sb", "Sb", "Al", "Al", "Sb", "Sb", "O", "Al", "O", "O", "O", "O", "Al", "Al", "Al", "O", "O", "O", "O", "Al", "Rh", "Rh", "Rh", "O", "O", "O", "O", "O", "O", "O", "O", "Rh", "Rh", "Rh", "Rh", "O", "O", "O", "O", "Rh", "O", "O", "O", "O", "Rh", "Rh", "Rh", "Rh", "O", "O", "O", "O", "O", "O", "O", "O", "Rh", "Rh", "Rh", "Rh"], "cartesian_positions_angstrom": [[-2.88, 7.472, -14.89], [-2.837, 4.376, -14.899], [1.524, 4.386, -14.89], [1.529, 7.452, -14.867], [3.736, 5.908, -14.041], [-0.592, 8.994, -13.983], [-0.631, 5.936, -13.923], [-0.583, 2.852, -13.904], [2.663, 4.408, -13.334], [2.698, 7.415, -13.312], [-1.81, 7.472, -13.293], [-1.783, 4.388, -13.285], [1.806, 5.908, -12.366], [1.775, 2.877, -12.368], [0.151, 8.972, -12.34], [1.841, 8.972, -12.344], [-2.685, 5.932, -12.332], [0.103, 5.942, -12.239], [0.074, 2.852, -12.158], [-0.458, 7.488, -11.655], [-0.48, 4.424, -11.622], [-0.409, 10.498, -11.608], [-0.459, 1.3, -11.586], [-4.079, 5.95, -11.285], [0.217, 11.805, -9.472], [-0.519, 9.77, -9.435], [1.117, 3.676, -9.084], [0.026, 0.154, -7.813], [2.307, 7.98, -7.821], [0.557, 6.046, -7.613], [-2.031, 7.639, -7.525], [-2.185, 9.27, -5.463], [-2.185, 3.09, -5.463], [0.0, 10.816, -5.463], [0.0, 4.635, -5.463], [0.0, 0.0, -3.278], [0.0, 6.18, -3.278], [-2.185, 7.725, -3.278], [2.185, 7.725, -3.278], [-2.185, 9.27, -1.092], [-2.185, 3.09, -1.092], [0.0, 10.816, -1.092], [0.0, 4.635, -1.092], [0.0, 0.0, 1.092], [0.0, 6.18, 1.092], [-2.185, 7.725, 1.092], [2.185, 7.725, 1.092], [2.185, 3.09, 3.278], [-2.185, 3.09, 3.278], [0.0, 10.816, 3.278], [0.0, 4.635, 3.278], [0.0, 0.0, 5.463], [0.0, 6.18, 5.463], [-2.185, 7.725, 5.463], [2.185, 7.725, 5.463], [0.002, 4.649, 7.644], [-2.185, 9.238, 7.641], [-0.001, 10.837, 7.658], [2.183, 9.244, 7.7], [-2.18, 7.857, 9.957], [2.185, 7.917, 10.048], [-0.179, 5.856, 10.071], [0.161, 12.06, 10.091], [2.174, 4.465, 10.973], [-2.184, 4.326, 11.391], [2.088, 4.374, 12.864], [2.681, 4.33, 14.474], [-0.738, 5.862, 14.814], [-0.791, 2.698, 14.842], [-0.837, 9.016, 14.84], [3.54, 5.83, 14.869], [-1.305, 4.29, 15.315], [-1.326, 7.428, 15.347], [2.957, 7.367, 15.442], [1.262, 7.483, 15.573], [-3.031, 7.266, 15.474], [-3.009, 4.374, 15.444], [1.379, 4.292, 15.643], [-3.844, 5.769, 16.144], [0.531, 2.677, 16.46], [0.488, 5.866, 16.503], [0.445, 9.093, 16.488], [-0.571, 1.037, 17.138], [-0.598, 4.228, 17.081], [-0.639, 7.5, 17.102], [-0.47, 10.738, 17.348], [-2.507, 5.844, 17.633], [1.452, 5.861, 18.146], [1.592, 9.001, 18.025], [1.574, 2.711, 18.056], [-1.744, 7.409, 18.764], [2.358, 4.279, 18.908], [2.344, 7.434, 18.927], [-1.722, 4.303, 18.745], [3.131, 5.866, 19.929], [-0.944, 2.746, 19.639], [-0.813, 5.858, 19.563], [-0.946, 8.959, 19.636], [-4.099, 5.856, 18.739], [-3.274, 7.257, 20.173], [1.193, 4.249, 20.415], [1.204, 7.47, 20.44], [-3.277, 4.51, 20.114], [-4.141, 5.864, 21.389], [0.221, 2.736, 21.18], [0.266, 5.862, 21.188], [0.212, 8.985, 21.178], [-0.743, 1.229, 22.034], [-0.746, 4.304, 21.913], [-0.734, 7.421, 21.942], [-0.752, 10.496, 22.021], [-2.866, 5.849, 22.767], [1.436, 2.759, 22.734], [1.417, 5.868, 22.776], [1.443, 8.976, 22.73], [-1.932, 7.416, 23.522], [2.417, 4.319, 23.532], [2.419, 7.418, 23.531], [-1.883, 4.303, 23.488]]}, "structure_relaxed_in_r2scan": {"lattice_angstrom": [[4.37, 6.18, 0.0], [-4.37, 6.18, 0.0], [1.908, 1.508, 39.14]], "species": ["O", "O", "O", "O", "O", "O", "O", "O", "Rh", "Rh", "Rh", "Rh", "O", "O", "Al", "O", "O", "Al", "Al", "O", "O", "O", "O", "Al", "O", "Sb", "Sb", "Al", "Sb", "Al", "Sb", "Al", "Al", "Sb", "Sb", "Al", "Al", "Sb", "Sb", "Al", "Al", "Sb", "Sb", "Al", "Al", "Sb", "Sb", "Al", "Al", "Sb", "Sb", "Al", "Al", "Sb", "Sb", "Sb", "Al", "Sb", "Al", "Sb", "Sb", "Al", "Al", "Sb", "Sb", "O", "Al", "O", "O", "O", "O", "Al", "Al", "Al", "O", "O", "O", "O", "Al", "Rh", "Rh", "Rh", "O", "O", "O", "O", "O", "O", "O", "O", "Rh", "Rh", "Rh", "Rh", "O", "O", "O", "O", "Rh", "O", "O", "O", "O", "Rh", "Rh", "Rh", "Rh", "O", "O", "O", "O", "O", "O", "O", "O", "Rh", "Rh", "Rh", "Rh"], "cartesian_positions_angstrom": [[-2.96, 7.441, -14.795], [-2.918, 4.343, -14.801], [1.419, 4.358, -14.78], [1.441, 7.434, -14.764], [3.655, 5.882, -14.078], [-0.632, 8.969, -13.967], [-0.669, 5.91, -13.894], [-0.613, 2.823, -13.88], [2.649, 4.382, -13.304], [2.689, 7.388, -13.277], [-1.822, 7.448, -13.25], [-1.793, 4.361, -13.241], [1.799, 5.88, -12.331], [1.775, 2.854, -12.325], [0.162, 8.95, -12.35], [1.847, 8.942, -12.287], [-2.698, 5.904, -12.285], [0.098, 5.918, -12.214], [0.074, 2.819, -12.138], [-0.453, 7.474, -11.645], [-0.479, 4.393, -11.615], [-0.4, 10.47, -11.606], [-0.448, 1.265, -11.568], [-4.081, 5.917, -11.234], [0.166, 11.741, -9.43], [-0.587, 9.747, -9.448], [1.088, 3.766, -9.05], [-0.022, 0.129, -7.78], [2.317, 8.03, -7.858], [0.507, 6.148, -7.573], [-2.089, 7.619, -7.512], [-2.185, 9.27, -5.463], [-2.185, 3.09, -5.463], [0.0, 10.816, -5.463], [0.0, 4.635, -5.463], [0.0, 0.0, -3.278], [0.0, 6.18, -3.278], [-2.185, 7.725, -3.278], [2.185, 7.725, -3.278], [-2.185, 9.27, -1.092], [-2.185, 3.09, -1.092], [0.0, 10.816, -1.092], [0.0, 4.635, -1.092], [0.0, 0.0, 1.092], [0.0, 6.18, 1.092], [-2.185, 7.725, 1.092], [2.185, 7.725, 1.092], [2.185, 3.09, 3.278], [-2.185, 3.09, 3.278], [0.0, 10.816, 3.278], [0.0, 4.635, 3.278], [0.0, 0.0, 5.463], [0.0, 6.18, 5.463], [-2.185, 7.725, 5.463], [2.185, 7.725, 5.463], [0.001, 4.645, 7.631], [-2.184, 9.248, 7.638], [0.0, 10.829, 7.64], [2.186, 9.25, 7.666], [-2.177, 7.883, 9.984], [2.193, 7.933, 10.035], [-0.178, 5.877, 10.038], [0.196, 12.062, 10.05], [2.183, 4.488, 11.012], [-2.172, 4.345, 11.41], [2.07, 4.367, 12.898], [2.677, 4.332, 14.503], [-0.763, 5.859, 14.848], [-0.812, 2.698, 14.869], [-0.852, 9.017, 14.86], [3.517, 5.831, 14.912], [-1.341, 4.286, 15.332], [-1.343, 7.434, 15.367], [2.931, 7.369, 15.468], [1.235, 7.477, 15.58], [-3.042, 7.271, 15.5], [-3.036, 4.382, 15.49], [1.382, 4.293, 15.679], [-3.861, 5.787, 16.18], [0.515, 2.679, 16.475], [0.477, 5.862, 16.516], [0.43, 9.089, 16.515], [-0.56, 1.039, 17.142], [-0.602, 4.238, 17.099], [-0.64, 7.483, 17.127], [-0.463, 10.718, 17.385], [-2.526, 5.843, 17.675], [1.506, 5.862, 18.115], [1.707, 8.971, 17.939], [1.655, 2.721, 18.002], [-1.76, 7.4, 18.791], [2.355, 4.285, 18.938], [2.349, 7.422, 18.95], [-1.729, 4.297, 18.767], [3.082, 5.858, 19.987], [-1.029, 2.74, 19.724], [-0.891, 5.86, 19.626], [-1.049, 8.954, 19.742], [-4.116, 5.831, 18.805], [-3.292, 7.266, 20.193], [1.091, 4.254, 20.354], [1.096, 7.462, 20.367], [-3.282, 4.454, 20.148], [-4.12, 5.853, 21.408], [0.225, 2.729, 21.2], [0.252, 5.86, 21.204], [0.217, 8.982, 21.202], [-0.682, 1.23, 22.105], [-0.697, 4.305, 21.979], [-0.665, 7.412, 22.035], [-0.684, 10.481, 22.101], [-2.793, 5.846, 22.724], [1.498, 2.758, 22.696], [1.467, 5.86, 22.738], [1.511, 8.965, 22.694], [-1.94, 7.408, 23.536], [2.408, 4.313, 23.54], [2.406, 7.411, 23.545], [-1.893, 4.296, 23.503]]}}], "notes_on_the_results": {"notes": ["at hole barriers under 0.00 eV the Fermi level is inside r²SCAN's own valence band, whose holes may hold the barrier up", "in its cell the two crystals have mixed, so the interface isn't abrupt: the barrier there is that of the mixed layer found, and not of the contact's own crystal and face, and the interface energy includes the heat of that reaction, as far as this thin cell and short search let it go", "the search could add or remove atoms at the chemical potentials given, as if from a reservoir, and the interface energy includes what that gained; had the two crystals been their only source, with pure elements left over, the same cells would give −5.51 J/m², or less if those elements reacted in turn"]}, "run_times": ["structure search with the learned potential PET-MAD, 6 runs (119 to 201 atoms): 763 to 1,198 s each on 16 vCPUs (AMD EPYC, Intel Xeon).", "r²SCAN relaxation in our DFT code (119 atoms): 313 s on 16 vCPUs (Intel Xeon).", "r²SCAN single point in our DFT code (119 atoms): 930 s on 16 vCPUs (Intel Xeon)."]}